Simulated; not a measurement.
{"formula": "Fe3Si", "space_group": "Fm-3m", "property": "sound speeds, the Debye temperature, and rough estimates of the thermal conductivity", "method": {"name": "Christoffel's equation for sound, starting from the crystal as relaxed in BEEF-vdW", "program": "VASP 6.6.1", "run_in": "BEEF-vdW", "by_quantity": ["Debye temperature, longitudinal speed of sound, transverse speed of sound: BEEF-vdW, from the elastic constants"], "in_general": "The elastic constants, from strained cells in the ground state's own method, give the speeds and the Debye temperature. Cahill's model gives the conductivity of a glass, and Slack's formula a rough one for the crystal, with no scattering calculated and the anharmonicity guessed from Poisson's ratio. In our test on 51 measured crystals, with r²SCAN's elastic constants, Slack's was typically off by a factor of 2.6, either way. The ground state's own program gives the stresses. Our own scripts fit the elastic constants to them, and apply the published formulas."}, "values": {"longitudinal_sound_speed_of_a_polycrystal_in_km/s": 6.57, "shear_sound_speed_of_a_polycrystal_in_km/s": 3.4, "Debye_mean_of_the_sound_speeds_in_km/s": 3.69, "highest_sound_speed_in_any_direction_in_km/s": 7.34, "lowest_sound_speed_in_any_direction_in_km/s": 2.28, "acoustic_impedance_of_a_polycrystal_in_MRayl": 48.0, "Debye_temperature_from_the_elastic_constants_in_K": 493, "least_lattice_thermal_conductivity_at_300_K_by_Cahill's_model_in_W/(m_K)": 1.22, "lattice_thermal_conductivity_at_300_K_by_Slack's_formula_in_W/(m_K)": null}, "structure": {"cell": {"a": 5.623}, "sites": [["Fe", "4a", 0, 0, 0], ["Fe", "8c", 0.25, 0.25, 0.25], ["Si", "4b", 0.5, 0.5, 0.5]], "relaxed_in": "BEEF-vdW", "starting_structure": "a measured one from the Crystallography Open Database"}, "notes_on_the_results": {"notes": ["Sound, from the elastic constants by VASP's BEEF-vdW: in a polycrystal 6.57 km/s lengthwise and 3.40 in shear, from a bulk modulus of 203 GPa, a shear modulus of 84.4 GPa and a density of 7.31 g/cm³. Its acoustic impedance is 48.0 MRayl.", "The three waves' speeds in km/s are 5.89, 4.42 and 4.42 along a. Over all directions they range from 2.28 to 7.34.", "Debye temperature: 493 K, from a mean speed of 3.69 km/s, which is over the single crystal's directions and weights the slowest waves most.", "Cahill's model gives 1.22 W/(m K) at 300 K for the conductivity that its lattice would have as a glass, which is roughly the least that it could have.", "In BEEF-vdW it is a metal, whose electrons carry and scatter heat, so Slack's estimate is left out."]}, "run_times": {"this_calculation": ["The learned potential PET-OMat, finite-difference Hessian to precondition DFT's relaxation, 3 runs (4 atoms): 2 to 14 s each on 4 vCPUs (AMD EPYC), summing to 29 s.", "VASP, BEEF-vdW relaxation in a fixed cell for the elastic constants, 3 runs (4 atoms, 19×19×19 k-mesh, spin-polarised): from 1.9 min (1 step) to 26 min (3 steps) on 16 vCPUs (AMD EPYC), summing to 48 min.", "Together these used 13 vCPU-hours."]}}